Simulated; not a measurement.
{"formula": "Y4NiSe2S", "space_group": "P2/m", "property": "relaxed structure and formation energy", "method": {"name": "r²SCAN", "program": "dft", "known_error": "On compounds other than oxides and halides in our tests, it missed measured formation enthalpies by 0.06 eV per atom and volumes by 1.6% on average. Its competing phases and elements may have used any of our builds. Put on one zero, their energies agreed within 0.13 meV per atom in nine of ten, but about one magnetic run in fifty ended in another state."}, "notes": ["A learned potential took the relaxation's first steps, and DFT finished it. No distortion of lower symmetry was looked for, except any that an order of spins or orbitals brings, so the crystal may be unstable against one.", "The hull is built from a list of measured and predicted phases of these elements, in the same method. Most of those were relaxed by a learned potential and then loosely by DFT, which in a few left the potential's cell as it was.", "In our tests the cohesive energies of 22 transition metals missed by 0.4 eV per atom on average, and a compound carries its elements' errors in proportion.", "The states at the Fermi level are averaged over about 0.1 eV.", "A label such as Y1 counts that element's sites, in the structure's order.", "Our list of phases has no other structure of this formula, so none was compared."], "caution": "Some of these results are doubtful; see the notes after them.", "structure": {"cell": {"a": 7.027, "b": 3.914, "c": 7.078, "beta": 108.77}, "sites": [["Y", "2m", 0.2485, 0, 0.7695], ["Y", "2n", 0.2309, 0.5, 0.2238], ["Ni", "1a", 0, 0, 0], ["Se", "1f", 0, 0.5, 0.5], ["Se", "1g", 0.5, 0, 0.5], ["S", "1e", 0.5, 0.5, 0]], "relaxed_in": "r²SCAN", "before_relaxation": {"source": "a calculated one from the Alexandria database", "space_group": "P2/m", "cell": {"a": 7.027, "b": 3.937, "c": 7.078, "beta": 108.88}, "sites": [["Y", "2m", 0.2517, 0, 0.767], ["Y", "2n", 0.233, 0.5, 0.2253], ["Ni", "1a", 0, 0, 0], ["Se", "1f", 0, 0.5, 0.5], ["Se", "1g", 0.5, 0, 0.5], ["S", "1e", 0.5, 0.5, 0]]}}, "values": {"formation_energy_eV_per_atom": -1.673, "energy_above_hull_meV_per_atom": 38, "cohesive_energy_eV_per_atom": 5.32, "band_gap_eV": 0.0, "states_at_fermi_level_per_eV_per_atom": 0.45, "unenhanced_sommerfeld_coefficient_mJ_per_K2_per_mol_of_atoms": 1.07, "density_g_per_cm3": 5.44, "volume_Å3_per_atom": 23.04, "magnetic_order": "antiferromagnetic", "kind_of_order_is_decided_in_this_method": false, "net_moment_μB_per_formula_unit": 0.0, "dimensions_of_bonding": 3, "is_polar": false, "nearest_neighbours_Å": {"Y–Ni": 2.71, "Y–S": 2.79, "Y–Se": 2.89}, "neighbours": {"Y1": "1 Ni at 2.75 Å, 2 S at 2.79 Å and 3 Se (2 at 2.89 and 1 at 2.99 Å)", "Y2": "2 Ni at 2.71 Å, 1 S at 2.83 Å and 3 Se (1 at 2.91 and 2 at 2.97 Å)", "Ni": "6 Y (4 at 2.71 and 2 at 2.75 Å) [octahedron]", "Se1": "6 Y (4 at 2.89 and 2 at 2.91 Å)", "Se2": "6 Y (4 at 2.97 and 2 at 2.99 Å)", "S": "6 Y (4 at 2.79 and 2 at 2.83 Å)"}, "shortest_distances_of_other_pairs_Å": {"Y–Y": 3.74, "Ni–Ni": 3.91}, "lowest_mixture_of_other_formulas": [{"formula": "Y6NiSe3S2", "space_group": "C2/m", "share_of_atoms": 0.75, "formation_energy_eV_per_atom": -1.872, "structure_is_from": "Alexandria"}, {"formula": "Y6NiSe5", "space_group": "C2/m", "share_of_atoms": 0.15, "formation_energy_eV_per_atom": -1.799, "structure_is_from": "Alexandria"}, {"formula": "YNi", "space_group": "Pnma", "share_of_atoms": 0.1, "formation_energy_eV_per_atom": -0.374, "structure_is_from": "the Materials Project"}], "energy_above_that_mixture_meV_per_atom": 38}, "notes_on_the_results": {"notes": ["Through its 3 Se and 2 S, Y1 shares edges with 8 Y, and corners with 9 Y (Y–S/Se–Y 85 to 180°). Through its 3 Se and 1 S, Y2 shares edges with 5 Y, and corners with 10 Y (Y–S/Se–Y 82 to 180°). That count leaves out Ni.", "The formation energy is relative to hcp Y (ferromagnetic in r²SCAN, unlike the real metal; the moments lower that metal by about 40 meV per Y atom), ferromagnetic fcc Ni, trigonal Se and orthorhombic S₈.", "The magnetic order is undecided, since the lowest states are too close to rank with confidence. Only some starts reach its moments, and DFT often gives such a metal moments that the real one lacks, so this one's may not be real."]}, "run_times": {"relaxation_and_ground_state": ["The learned potential PET-OMat, first guess at the structure, which DFT may not use (8 atoms): 7 s on 4 vCPUs (Intel Xeon).", "r²SCAN single point, 10 runs (8 atoms): from 13 s (180 k-points, light settings) to 36 s (180 k-points, spin-polarised, light settings) on 4 vCPUs (AMD EPYC), summing to 3.6 min.", "r²SCAN single point, 4 runs: from 8 s (8 atoms, 480 k-points) to 49 s (16 atoms, 240 k-points, spin-polarised) on 16 vCPUs (AMD EPYC), summing to 1.7 min.", "r²SCAN relaxation, 2 runs: 14 s (8 atoms, 240 k-points, 6 steps) and 28 s (16 atoms, 120 k-points, spin-polarised, 5 steps) on 16 vCPUs (AMD EPYC).", "r²SCAN single point with band energies (16 atoms, 240 k-points, bands at 192 k-points, spin-polarised): 59 s on 16 vCPUs (AMD EPYC).", "Together these used 68 vCPU-minutes."]}}